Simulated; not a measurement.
{"molecule": "AlFBr", "what": "The cross section and rate for the ionisation of bromofluoroaluminium by electrons, with its polarisability, in the gas", "formula": "AlBrF", "about": "Each species is calculated as one molecule in vacuum, in its lowest form found. Molecules are chosen to fill series, and some have never been made.", "series": ["The ions of MFBr, in the gas", "The ions of AlBrX, in the gas", "The ions of AlFX, in the gas", "The ions of AlFₙBr, in the gas", "The ions of AlF₂₋ₙBrₙ, in the gas", "The ions of AlFBrₙ, in the gas"], "method": {"structure": "The lowest form found of the neutral, a doublet, from starts that the learned potential OrbMol-v2 proposed. It was relaxed in ωB97X-D3(BJ), in PySCF.", "cross_section": "The binary-encounter-Bethe (BEB) model of Kim and Rudd (Phys. Rev. A 50, 3954), a formula with no fitted constant, on the binding and kinetic energies of Hartree–Fock orbitals from PySCF 2.15.1. Those are in def2-TZVP. The level with the largest share (95%) of the orbital that ωB97X-D3(BJ)'s ion lacks is moved to ωB97M-V's vertical ionisation energy, as is any that lies above that, and the others keep Hartree–Fock's energies, which are often too deep. The rates depend strongly on those levels, so they're rougher than the peak. It's the total over all the ions that a collision gives, but leaves out excitation followed by autoionisation. Orbitals of like energies are listed together. Atoms beyond Ne have that basis uncontracted, and SBKJC core potentials, after Huo and Kim (Chem. Phys. Lett. 319, 576). Ionisation from those cores is left out.", "on_G₀W₀'s_levels": "The same sum, on ωB97X-D3(BJ)'s orbitals in that basis, with their binding energies from PySCF's G₀W₀ (density-fitted, by analytic continuation), and with no level moved. Each estimates a band of the photoelectron spectrum, without spin–orbit coupling, though beyond about 20 eV a real band often breaks up into satellites. Levels that DFT puts deeper than 40 eV only keep DFT's energies, and are marked so. A level's make-up is Löwdin's, in the free atoms' orbitals. Each spin has levels of its own, which only roughly stand for the ion's multiplets.", "dipole_and_polarisability": "ωB97M-V without its VV10 term, in PySCF, with all electrons in x2c-TZVPPall and diffuse functions. The polarisability is the electronic part alone, from the dipole in small static fields."}, "checks_against_measurements": ["On 13 measured peak cross sections of main-group molecules (etchants, CO2 and halides of Si, Ga, Ge and Sn), BEB on Hartree–Fock's levels is off by a mean of 1.54 Å² (20.6%), and it misses the limits that were set beforehand (20% in values, 50% in their differences, and 85% of those with the right sign). Its mean signed error is -9.8%, and its largest is 3.71 Å². Its differences between related molecules are 38% off, and 10 of the 11 that are clearly not zero have the right sign. On those 13, BEB on G₀W₀'s levels is off by 22.7%, and misses the limits too. On 7 more (alcohols, oxides of nitrogen and C2H2), which are too few to judge, the two are off by 12.5% and 20.6%, or 16.1% and 19.5% with a rough value for SiMe4.", "The rates, and the cross sections away from the peak, aren't checked.", "On 240 measured photoelectron bands up to 20 eV, of 50 small closed-shell molecules with no metal (matched in order), G₀W₀ is off by a mean of 0.24 eV (1.6%) and at most 1.0 eV, which passes the limit of 3% that was set beforehand. On 58 measured first bands of closed shells, many with heavy atoms, G₀W₀ is off by a mean of 0.15 eV (1.3%) and at most 0.5 eV, which passes the limit of 3% that was set beforehand. Radicals' aren't checked.", "On 16 measured polarisabilities (of hydrides, halides, three metallocenes and OsO4), ωB97M-V is off by a mean of 0.31 Å³ (3.6%), which passes the limit of 6% that was set beforehand, as do its trends. It had no case like this one, so this counts as unchecked."], "vertical_ionisation_energy_eV": {"ωB97M-V": 8.84, "PBE0-D3(BJ)": 9.04, "r²SCAN-D4": 9.04, "B2GP-PLYP-D3(BJ)": 8.92, "CCSD(T)": 8.89}, "Hartree–Fock_orbitals_[binding_eV,kinetic_eV,electrons]": [[9.5, 14.8, 1, "moved to the ionisation energy"], [11.8, 17.4, 4], [13.6, 19.0, 1], [14.4, 18.9, 1], [17.2, 79.4, 4], [18.5, 75.4, 1], [19.0, 74.7, 1], [28.1, 13.0, 2], [42.1, 104.0, 2], [714.7, 1013.4, 2]], "BEB_cross_section_Å²": {"10 eV": 0.156, "12 eV": 0.462, "15 eV": 1.57, "20 eV": 3.37, "30 eV": 5.67, "50 eV": 7.3, "70 eV": 7.52, "100 eV": 7.17, "200 eV": 5.57, "500 eV": 3.25, "1000 eV": 1.96}, "its_peak": {"eV": 66, "Å²": 7.53}, "BEB_rate_coefficient_for_Maxwellian_electrons_m³_per_s": {"kT = 2 eV": {"value": 2.9e-16, "with_the_methods'_highest_and_lowest_ionisation_energies": [2.7e-16, 2.9e-16]}, "kT = 3 eV": {"value": 2.1e-15, "with_the_methods'_highest_and_lowest_ionisation_energies": [2e-15, 2.1e-15]}, "kT = 5 eV": {"value": 1.2e-14, "with_the_methods'_highest_and_lowest_ionisation_energies": [1.2e-14, 1.2e-14]}, "kT = 10 eV": {"value": 5.9e-14, "with_the_methods'_highest_and_lowest_ionisation_energies": [5.8e-14, 5.9e-14]}}, "on_G₀W₀'s_levels": {"G₀W₀_levels_[binding_eV,kinetic_eV,electrons,make-up]": [[9.2, 16.9, 1, "47% Al 3s, 24% Al 3p"], [11.4, 18.1, 4, "93% Br 4p"], [13.1, 24.2, 1, "72% Br 4p"], [13.7, 26.3, 1, "64% Br 4p"], [15.3, 78.2, 4, "93% F 2p"], [16.8, 70.7, 2, "82% F 2p"], [24.3, 13.2, 2, "86% Br 4s"], [36.2, 104.8, 2, "89% F 2s"], [673.1, 1012.9, 2, "100% F 1s", "DFT's"]], "BEB_cross_section_Å²": {"10 eV": 0.0937, "12 eV": 0.464, "15 eV": 1.63, "20 eV": 3.63, "30 eV": 6.11, "50 eV": 7.88, "70 eV": 8.11, "100 eV": 7.74, "200 eV": 6.02, "500 eV": 3.51, "1000 eV": 2.12}, "its_peak": {"eV": 67, "Å²": 8.12}, "BEB_rate_coefficient_for_Maxwellian_electrons_m³_per_s": {"kT = 2 eV": 2.7e-16, "kT = 3 eV": 2.1e-15, "kT = 5 eV": 1.3e-14, "kT = 10 eV": 6.3e-14}, "agreement": "Its first level, at 9.18 eV, is 4% above ωB97M-V's vertical ionisation energy without its spin–orbit shift. Its peak is 8% above that on Hartree–Fock's levels, and its rate at kT = 3 eV is 1% above theirs."}, "in_ωB97M-V": {"dipole_moment_D": 1.8, "mean_polarisability_Å³": 8.03}, "atoms_in_ωB97X-D3(BJ)_Å": "Al 0.000 0.000 0.000; F -1.548 -0.413 0.411; Br 1.153 -1.373 -1.370", "run_times": ["ωB97X-D3(BJ) relaxations of a neutral species, with its vibrations, and its single points in four functionals and with spin–orbit coupling, and its ions at that structure, its Hartree–Fock orbitals and its dipole in small fields, in PySCF (3 atoms): 164 s on 4 vCPUs (AMD EPYC).", "ωB97X-D3(BJ) single points of a neutral and its cation, with the neutral's Hartree–Fock orbitals and G0W0 levels, in PySCF (3 atoms): 36 s on 4 vCPUs (Intel Xeon)."]}